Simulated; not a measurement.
{"step": "Ni(CH2CHCH)(Cp)* → Ni(Cp)* + CH2CHCH*", "abbreviations": {"Cp": "cyclopentadienyl, C5H5"}, "face": "NiSi₂(111)", "about": "Part of a network of reactions for the thermal atomic layer deposition of NiSi2 on itself. The slab was cut from the crystal at rev-vdW-DF2's lattice (a = 5.437 Å), and is 10.9 Å thick, with its lowest 50% of atoms held and Si outermost. In rev-vdW-DF2 it had the lowest surface energy of 18 endings of 9 low-index faces that aren't polar, each in its smallest cell, at chemical potentials midway between those of the film's equilibria with its two neighbouring solids. In rev-vdW-DF2's tests of this slab with Cl, CO and an adatom, a finer k-mesh than the energies' moved an energy of adsorption by up to 0.02 eV (2.5%), a wider cell (where the site was the same) by 0.009 eV (1.1%), and more held layers by 0.01 eV (1.2%), where the percentages are of those energies' mean size.", "method": "Plane-wave PAW DFT in our DFT code. rev-vdW-DF2 made the structures and vibrations, from starts that learned potentials proposed, and r²SCAN+rVV10, optB88-vdW and RPBE are single points on those structures. optB88-vdW is close kin to rev-vdW-DF2, so their agreement shows little, and RPBE has no dispersion, so it binds large fragments too weakly. A star marks what is adsorbed. Each fragment is alone in its cell on a clean face, where a film that grows is crowded and rough. Energies are electronic, with no zero-point energy unless they say so. The slab is Ni36Si72, with its lowest 54 atoms held, in a cell of 1.15 nm² by 27.5 Å, with a dipole correction. Its k-mesh is 2×2 shifted for structures and 3×3 shifted for energies, which are extrapolated from a Gaussian smearing of 0.2 eV. Each energy had a search for lower electronic states. rev-vdW-DF2's also tested for a magnet, and the other methods have spin only where it found one. Wavenumbers are with the slab held still, so by the reduced mass the stretch of a bond to one of its atoms is too low, by up to about half where that atom is much the lighter. Reactants and products are each at their lowest found, and apart, from runs that aren't among those timed here. Atoms count as bonded within 1.22 times the sum of their covalent radii plus 0.1 Å, and hollows of different stacking aren't told apart.", "search": "The learned potential PET-MAD began 32 scans, and refined the lowest, which it also tried at 24 other places. Another learned potential climbed from 32 copies of the lowest tops. DFT tried 3 of the lowest paths, and a lower one may exist. Moves between sites and conformers are taken to be faster than the step. One calculator jumped between all these structures, which is the likely cause of any warning on its trajectory's energy.", "known_errors": ["Against 15 barriers of small molecules on Ru, Rh, Ir and NiAl, derived from measurements (three are those of functionals that match molecular beams, one of them RPBE), the mean absolute error was 0.41 eV (46% of the mean size) in rev-vdW-DF2, 0.50 (55%) in r²SCAN+rVV10, 0.35 (39%) in optB88-vdW and 0.16 (18%) in RPBE. On average rev-vdW-DF2 put the 7 from the gas 0.56 eV (77%) too low, the 5 splittings on the surface 0.29 eV (31%) too low and the 3 recombinations 0.28 eV (22%) too high. In rev-vdW-DF2, 29 differences between them of over 0.2 eV (0.87 on average) were 58% off, and 86% had the right sign. So rev-vdW-DF2 missed our pass mark (0.2 eV and 25%, with differences under 50% off and 85% right in sign). RPBE met it. Trends between faces are barely tested. No measured case had a halogen, a precursor or a large ligand, or was on Mo or a silicide.", "In all 26 whole reactions that were checked against tabulated enthalpies (of metal halides, carbonyls and RuO₄), all four methods put the way from the gaseous precursor to the film too far uphill, by a mean 1.6 to 1.9 eV a molecule (47% to 57% of the mean size). Their spread doesn't show this error, and how it's shared among the steps is unknown.", "A random 162 steps were searched again on PET-MAD alone, about three times as hard and from another seed. In rev-vdW-DF2 its top was over 0.1 eV lower (about 14% of a typical barrier) in 24, and that much higher in 11. Only 10 of the lower ones were converged saddles that lead to the products, and those were at most 0.5 eV lower.", "As a test of the program alone, VASP made r²SCAN+rVV10 single points on the same structures for 1099 steps of smaller fragments without spin. Its barriers differed from our DFT code's by a mean 0.004 eV (0.6% of their mean size), and by at most 0.03."], "outcome": "The top is a saddle that was converged on DFT's forces, with a negative curvature along its mode. DFT relaxations from its two sides gave the structures before and after it. Those could stop at 0.05 eV/Å, so either may be a shelf and no true minimum. It's the highest point of a path of several stages, not all of which DFT followed.", "top_above_the_reactants_eV": {"rev-vdW-DF2": 0.17, "r²SCAN+rVV10": 0.22, "optB88-vdW": 0.2, "RPBE": 0.2, "range": "0.05 eV, 25% of their mean size (0.05 eV without RPBE)"}, "reaction_energy_eV": {"rev-vdW-DF2": -0.59, "r²SCAN+rVV10": -0.61, "optB88-vdW": -0.55, "RPBE": -0.72, "range": "0.17 eV, 28% of their mean size (0.06 eV without RPBE)", "signs": "agree"}, "rates": {"about": "By transition-state theory, at kT/h over the highest in free energy of the top and the two sides, with no tunnelling, diffusion or count of equivalent paths. Where two fragments meet, a constant is per site, and is to be multiplied by both coverages. The adsorbate's atoms vibrate harmonically on a rigid slab, with imaginary modes and those under 50 cm⁻¹ raised to that, which understates the entropy of what is loosely bound.", "°C": [200, 300, 400], "forward": {"rev-vdW-DF2_zero_point_change_to_the_top_eV": -0.01, "rev-vdW-DF2_prefactor_over_the_top_at_300_°C_per_s": "8.3e+12", "log10_rate_constant_per_s": {"rev-vdW-DF2": [11.1, 11.4, 11.7], "r²SCAN+rVV10": [10.6, 11.0, 11.3], "optB88-vdW": [10.8, 11.2, 11.5], "RPBE": [10.8, 11.2, 11.5], "range": [0.5, 0.4, 0.4], "range_without_RPBE": [0.5, 0.4, 0.4]}}, "backward": {"rev-vdW-DF2_zero_point_change_to_the_top_eV": -0.01, "rev-vdW-DF2_prefactor_over_the_top_at_300_°C_per_s": "2.8e+12", "log10_rate_constant_per_s": {"rev-vdW-DF2": [4.5, 5.9, 6.9], "r²SCAN+rVV10": [3.7, 5.3, 6.3], "optB88-vdW": [4.6, 6.0, 7.0], "RPBE": [2.8, 4.5, 5.7], "range": [1.8, 1.5, 1.3], "range_without_RPBE": [0.9, 0.7, 0.7]}}}, "in_rev-vdW-DF2": {"apart": {"Ni(CH2CHCH)(Cp)*": "Ni to 1 Ni and 2 Si; C to 1 Si (×3)", "Ni(Cp)*": "Ni to 3 Ni and 4 Si; C to 1 Si", "CH2CHCH*": "C to 1 Si (×2)"}, "along_the_path": {"before": {"eV_against_the_top_on_the_structures_mesh": -0.07, "parting_Ni1–C12_Å": 2.08, "bonded": "Ni to 1 Ni and 2 Si; C to 1 Si (×3)"}, "top": {"eV_against_the_top_on_the_structures_mesh": 0.0, "parting_Ni1–C12_Å": 2.3, "bonded": "Ni to 1 Ni and 3 Si; C to 1 Si (×3)"}, "after": {"eV_against_the_top_on_the_structures_mesh": -0.64, "parting_Ni1–C12_Å": 3.47, "bonded": "Ni to 3 Ni and 4 Si; C to 1 Si (×3)"}}, "at_the_top": {"bonds_to_the_slab_Å": {"Ni1–Si(s)": [2.28, 2.32, 2.59], "Ni1–Ni(s)": [2.6], "C6–Si(s)": [1.97], "C12–Si(s)": [1.92], "C16–Si(s)": [1.93]}, "own_bonds_Å": {"Ni1–C2": 2.17, "Ni1–C4": 2.16, "C2–C4": 1.4, "C4–C6": 1.49, "C6–C8": 1.48, "C2–C10": 1.46, "C8–C10": 1.36, "Ni1–C12": 2.3, "C12–C14": 1.37, "C14–C16": 1.5}, "bader_charge_e": -1.71, "bader_charges_e": {"Ni1": 0.1, "C2": -0.1, "C4": -0.12, "C6": -0.54, "C8": -0.04, "C10": -0.03, "C12": -0.68, "C14": -0.02, "C16": -0.6}, "work_function_eV": {"clean": 4.74, "with_it": 4.09}, "d_band_centre_of_the_bonded_atoms_when_clean_eV": -2.67, "largest_move_of_a_slab_atom_Å": 0.18, "wavenumbers_cm-1": "72i 73 86 107 139 150 174 178 194 207 211 284 311 393 492 561 576 632 695 734 735 772 784 806 875 892 893 925 940 943 978 1016 1054 1076 1090 1134 1210 1218 1261 1306 1352 1370 1390 1473 1505 2885 2959 2973 2973 2997 3101 3112 3122 3134", "structure_Å": "Ni1 0.00 0.00 1.09; C2 0.64 0.58 3.08; H3 -0.09 0.01 3.65; C4 1.73 0.01 2.39; H5 2.04 -1.03 2.41; C6 2.65 1.12 2.01; H7 3.73 0.94 2.12; C8 2.07 2.32 2.63; H9 2.50 3.32 2.54; C10 0.88 2.01 3.21; H11 0.19 2.71 3.68; C12 -2.04 0.71 1.86; H13 -2.01 1.59 2.52; C14 -2.77 -0.34 2.36; H15 -3.25 -0.14 3.33; C16 -2.98 -1.74 1.88; H17 -2.07 -2.35 2.04; H18 -3.79 -2.22 2.45; Si(s) 0.50 0.17 -1.45; Ni(s) -1.43 -0.93 -0.88; Si(s) 0.44 -2.02 0.04; Si(s) -1.62 1.24 0.06; Si(s) 2.39 1.27 0.05; Si(s) -3.36 -1.99 0.01"}}, "run_times": ["a search for a fragment's poses with the learned potential PET-MAD (126 atoms): 1,583 s on 16 vCPUs (AMD EPYC).", "a search for a step's saddles with the learned potential PET-MAD (126 atoms): 1,997 s on 16 vCPUs (AMD EPYC).", "rev-vdW-DF2 search for a saddle and its ends in our DFT code, with the learned potential PET-MAD choosing the steps, 2 runs (126 atoms): 637 to 2,601 s each on 16 vCPUs (AMD EPYC).", "rev-vdW-DF2 relaxation of a slab in our DFT code (108 atoms): 33 s on 16 vCPUs (AMD EPYC).", "rev-vdW-DF2 single point on a slab in our DFT code, with a search for lower electronic states, 3 runs (108 to 126 atoms): 26 to 404 s each on 16 vCPUs (AMD EPYC).", "r²SCAN+rVV10 single point on a slab in our DFT code, with a search for lower electronic states, 2 runs (108 to 126 atoms): 128 to 284 s each on 16 vCPUs (AMD EPYC).", "optB88-vdW single point on a slab in our DFT code, with a search for lower electronic states, 2 runs (108 to 126 atoms): 47 to 276 s each on 16 vCPUs (AMD EPYC, Intel Xeon).", "RPBE single point on a slab in our DFT code, with a search for lower electronic states, 2 runs (108 to 126 atoms): 45 to 120 s each on 16 vCPUs (AMD EPYC, Intel Xeon).", "searches for saddles and their ends with a learned potential, and not DFT (126 atoms): 15 s on one shared H100.", "rev-vdW-DF2 force constants of an adsorbate by finite differences in our DFT code, 3 runs (126 atoms): 585 to 1,520 s each on 16 vCPUs (AMD EPYC, Intel Xeon)."]}